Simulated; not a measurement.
{"formula": "HgH2SeBr2", "space_group": "Cmc2_1", "property": "electric field gradients and quadrupole couplings", "method": {"name": "r²SCAN+rVV10", "program": "dft", "known_error": "These runs use's own PAW data, which differ from the ground state's."}, "notes": ["The gradients are for atoms at rest. Vzz is the tensor's principal value of largest size. A coupling is the size of eQVzz/h, for the isotope's tabulated quadrupole moment Q (Stone, IAEA, INDC(NDS)-0833, 2021).", "Spin–orbit coupling is left out, which can move the gradients at and beside Hg. In our tests it moved some heavy elements' by next to nothing, and Bi's in Bi₂Se₃ by over half.", "We haven't compared a gradient at Hg with measurement, so the known error doesn't cover it.", "Our tests had no ²H.", "The remaining notes are on the crystal's structure and ground state.", "The gap in r²SCAN+rVV10 is typically 20 to 30% too narrow, by our tests."], "caution": "Some of these results are doubtful; see the notes after them.", "structure": {"cell": {"a": 10.86, "b": 7.44, "c": 6.611}, "sites": [["Hg", "4a", 0, 0.1252, 0], ["H", "8b", 0.097, 0.3052, 0.398], ["Se", "4a", 0, 0.3892, 0.2708], ["Br", "8b", 0.1686, 0.1223, 0.6934]], "relaxed_in": "r²SCAN+rVV10", "starting_structure": "a calculated one from the Alexandria database"}, "values": {"sites": {"Hg": {"Vzz_1e21_V_per_m2": -13.1, "asymmetry": 0.81, "Vzz_axis": "at 28° to its shortest bond (to Se)", "isotope": "201Hg", "quadrupole_coupling_size_MHz": 122, "highest_NQR_line_MHz": 67.3}, "H": {"Vzz_1e21_V_per_m2": 1.36, "asymmetry": 0.05, "isotope": "2H", "quadrupole_coupling_size_MHz": 0.094, "highest_NQR_line_MHz": 0.072}, "Se": {"Vzz_1e21_V_per_m2": -21.3, "asymmetry": 0.95}, "Br": {"Vzz_1e21_V_per_m2": -20.1, "asymmetry": 0.71, "isotope": "79Br", "quadrupole_coupling_size_MHz": 150, "highest_NQR_line_MHz": 81.1}}}, "ground_state": {"method": "r²SCAN+rVV10", "program": "dft", "energy_above_hull_meV_per_atom": 28, "magnetic_order": "none"}, "notes_on_the_results": {"notes": ["Where the asymmetry is near 1, Vzz's sign and axis say little.", "The remaining notes are on the crystal's structure and ground state.", "The crystal's relaxation moved far from the starting structure."]}, "run_times": {"this_property": ["r²SCAN+rVV10 single point with electric field gradients (12 atoms, 150 k-points): 39 s on 4 vCPUs (Intel Xeon)."]}}